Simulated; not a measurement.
{"material": "amorphous C₅₆B₄₄ at 2.977 g/cm³", "family": "covalent amorphous films", "design": {"base": "B", "second": "C", "second_percent": 56, "third": null, "third_percent": 0, "fourth": null, "fourth_percent": 0, "packing": 100}, "nominal_atomic_percent": {"B": 44.0, "C": 56.0}, "method": "One cell of this glass, which learned potentials quenched from the melt and DFT then relaxed. One cell's values scatter about the glass's. Springs hindered gas molecules from forming while it was hot, and where there is Si they also hinder any O from bonding to C or H. The density is an input. So fast a quench leaves far more dangling bonds than a real film has, and the composition may really crystallise or unmix. VASP then calculated the cells in r²SCAN+rVV10 at one k-point, without spin. A cell counts as relaxed if no force is over 0.15 eV/Å. A learned potential proposes how the ions follow a strain or a field, and directions in which it slides are pinned. That can leave one cell's modulus a fifth too high. The moduli are Voigt's averages, an upper bound. Neighbours are counted within 0.4 Å of the sum of their covalent radii but not across four-membered rings, and their means are over the atoms other than hydrogen. The mean bond length averages each kind of bond's median, and leaves out bonds to hydrogen. The formation energy is from the elements' crystals and molecules, whose runs had their own cutoff and k-meshes, with no correction. The electrons' responses are plain r²SCAN's. The spectrum is of independent electrons on a finer mesh, with the empty bands raised by HSE06's shift. The index is at 633 nm, from ε∞ in a finite field, with that spectrum's dispersion. A defect's absorption can pull a cell's index below √ε∞.", "check_against_measurements": {"summary": "Against measurements on deposited films, at their measured densities, this method's mean error, and its root-mean-square error in a change, were: Young's modulus 15% high and 31% (9 cases, and 4 with no value); index 31% high and 76% (10 cases, and 7 with no value); dielectric constant κ 4% low and 23% (13 cases, and 1 with no value). Over amorphous materials of all sorts, they were 1% high and 2% for 50 bond lengths, and 1% high and 13% for 53 coordination numbers. The index did no better than predicting no change. No formation energy or thermal conductivity was compared.", "properties": {"Young's modulus": {"bar": "missed, with an error in a change of 31%, against a bar of 22% and 143% for predicting no change", "least_change_taken_as_resolved": "37%"}, "dielectric constant κ": {"bar": "missed, with an error in a change of 23%, against a bar of 15% and 40% for predicting no change", "least_change_taken_as_resolved": "27%"}, "mean bond length": {"bar": "missed, with an error in a change of 2.7% among films, against a bar of 2% and 22% for predicting no change", "least_change_taken_as_resolved": "4%"}, "mean coordination number": {"bar": "missed, with an error in a change of 13% (15% among films), against a bar of 10% and 69% for predicting no change", "least_change_taken_as_resolved": "17%"}}, "failed": {"refractive index": "an error in a change of 76%, against a bar of 3.5% and 18% for predicting no change"}}, "atoms_in_the_cell": {"B": 44, "C": 56}, "density_g_per_cm3": 2.977, "youngs_modulus_gpa": 500.714, "mean_coordination": 4.3, "mean_bond_length_angstrom": 1.603, "formation_energy_ev_per_atom": 0.475, "pressure_gpa": 25.56, "bulk_modulus_gpa": 334.362, "shear_modulus_gpa": 200.22, "hse06_gap_between_levels_at_gamma_ev": 0.527, "failures": ["It gave no response to a field. The electrons didn't reach self-consistency."], "structure_from_the_learned_potential": {"cubic_cell_side_angstrom": 8.62, "positions_angstrom": {"B": [[5.774, 4.14, 3.962], [5.618, 4.297, 7.243], [5.969, 2.634, 0.249], [6.796, 2.677, 1.884], [1.547, 7.687, 6.75], [0.82, 1.736, 2.299], [7.131, 1.502, 6.111], [6.55, 5.846, 1.968], [8.126, 3.388, 7.832], [7.949, 0.269, 0.621], [0.084, 3.377, 5.93], [3.036, 6.359, 6.575], [3.351, 8.535, 5.253], [0.962, 6.519, 1.74], [8.221, 3.638, 2.1], [4.467, 3.328, 6.282], [7.852, 7.198, 3.402], [4.403, 5.098, 0.052], [4.077, 2.765, 0.389], [6.099, 7.46, 0.159], [7.724, 8.069, 5.642], [2.598, 3.866, 7.284], [1.753, 1.527, 8.31], [1.422, 4.722, 1.133], [4.885, 6.426, 6.734], [0.57, 3.348, 0.679], [3.8, 5.26, 2.215], [8.154, 5.912, 6.496], [6.282, 5.024, 0.287], [1.099, 4.475, 8.1], [5.237, 0.431, 3.943], [5.263, 3.317, 1.664], [1.654, 1.662, 3.838], [2.337, 6.878, 8.168], [2.95, 3.467, 4.232], [3.843, 2.053, 2.577], [3.186, 7.87, 2.856], [8.431, 6.676, 8.571], [1.244, 5.004, 5.535], [2.29, 6.41, 3.982], [1.457, 0.027, 3.108], [5.017, 8.145, 6.662], [3.501, 1.63, 7.11], [5.87, 8.586, 1.84]], "C": [[4.1, 3.829, 7.849], [1.026, 1.124, 5.206], [3.868, 6.382, 8.053], [4.075, 7.216, 5.632], [6.698, 3.759, 8.169], [1.736, 4.072, 3.436], [2.467, 8.197, 0.682], [8.476, 8.585, 3.363], [0.135, 5.949, 2.985], [2.654, 4.936, 6.084], [8.263, 0.702, 4.74], [5.751, 5.312, 6.064], [4.597, 6.524, 4.346], [7.077, 5.682, 5.381], [3.719, 4.283, 5.264], [2.161, 7.898, 4.309], [5.469, 2.874, 3.147], [7.637, 4.973, 2.792], [4.216, 0.388, 2.206], [6.309, 7.279, 2.614], [7.315, 1.946, 4.63], [1.591, 8.543, 8.141], [6.266, 1.659, 3.612], [4.09, 1.183, 4.812], [2.149, 2.347, 7.083], [7.038, 6.297, 0.428], [1.864, 7.757, 1.874], [0.597, 3.057, 3.363], [4.665, 1.824, 6.051], [6.856, 1.219, 2.301], [8.52, 7.436, 6.878], [4.842, 7.429, 7.963], [8.278, 2.129, 6.951], [4.9, 5.095, 4.812], [5.766, 0.968, 6.684], [3.182, 2.021, 4.001], [1.199, 5.973, 0.215], [5.694, 1.227, 8.214], [1.628, 2.205, 1.057], [3.665, 0.335, 0.852], [5.737, 7.474, 3.991], [0.173, 8.179, 8.24], [5.132, 4.885, 1.478], [3.617, 6.398, 3.23], [0.299, 4.672, 6.769], [6.457, 0.256, 0.335], [0.958, 2.085, 6.285], [6.956, 7.066, 4.812], [1.173, 5.367, 3.976], [8.206, 0.763, 2.127], [4.161, 1.231, 8.477], [8.116, 3.242, 4.494], [1.834, 8.559, 5.537], [2.954, 2.874, 1.499], [7.241, 4.501, 4.217], [2.601, 4.238, 2.055]]}}, "structure_relaxed_by_dft": {"cubic_cell_side_angstrom": 8.62, "positions_angstrom": {"B": [[5.831, 4.167, 3.975], [5.669, 4.208, 7.162], [5.953, 2.672, 0.26], [6.777, 2.634, 1.938], [1.565, 7.733, 6.764], [0.816, 1.652, 2.276], [7.119, 1.496, 6.125], [6.57, 5.85, 2.018], [8.112, 3.39, 7.844], [7.925, 0.159, 0.628], [0.099, 3.386, 5.916], [3.058, 6.393, 6.597], [3.338, 8.535, 5.254], [1.021, 6.476, 1.758], [8.28, 3.643, 2.132], [4.405, 3.311, 6.3], [7.939, 7.143, 3.504], [4.365, 5.096, 0.08], [4.07, 2.754, 0.397], [6.072, 7.513, 0.354], [7.702, 8.077, 5.659], [2.62, 3.89, 7.28], [1.695, 1.525, 8.285], [1.422, 4.696, 1.149], [4.964, 6.429, 6.742], [0.548, 3.342, 0.667], [3.801, 5.226, 2.255], [8.184, 5.921, 6.457], [6.382, 5.046, 0.369], [1.042, 4.519, 8.12], [5.314, 0.454, 3.989], [5.234, 3.313, 1.673], [1.639, 1.665, 3.812], [2.387, 6.892, 8.183], [2.96, 3.488, 4.245], [3.626, 1.881, 2.528], [3.189, 7.8, 2.792], [8.453, 6.696, 0.017], [1.24, 5.035, 5.518], [2.309, 6.411, 3.992], [1.432, 8.609, 3.086], [5.074, 8.154, 6.676], [3.446, 1.636, 7.055], [5.698, 8.555, 1.897]], "C": [[4.124, 3.814, 7.853], [1.002, 1.124, 5.182], [3.956, 6.38, 8.043], [4.098, 7.233, 5.655], [6.692, 3.802, 8.192], [1.765, 4.06, 3.461], [2.43, 8.172, 0.619], [8.391, 8.574, 3.351], [0.169, 5.946, 2.994], [2.652, 4.968, 6.106], [8.224, 0.712, 4.699], [5.805, 5.293, 6.068], [4.629, 6.526, 4.372], [7.119, 5.655, 5.367], [3.726, 4.307, 5.265], [2.127, 7.884, 4.297], [5.576, 2.921, 3.125], [7.653, 4.953, 2.798], [4.127, 0.362, 2.146], [6.203, 7.279, 2.605], [7.332, 1.966, 4.602], [1.519, 8.603, 8.116], [6.185, 1.765, 3.733], [4.105, 1.192, 4.814], [2.121, 2.374, 7.071], [7.049, 6.339, 0.469], [1.876, 7.719, 1.869], [0.606, 3.041, 3.349], [4.68, 1.832, 6.034], [6.849, 1.107, 1.797], [8.469, 7.429, 6.844], [4.938, 7.449, 7.978], [8.252, 2.123, 6.94], [4.929, 5.1, 4.825], [5.759, 0.976, 6.699], [3.199, 2.033, 3.992], [1.212, 5.983, 0.222], [5.631, 1.291, 8.208], [1.578, 2.176, 1.022], [3.588, 0.328, 0.764], [5.764, 7.494, 3.995], [0.127, 8.165, 8.191], [5.142, 4.9, 1.465], [3.652, 6.376, 3.266], [0.306, 4.659, 6.776], [6.382, 0.404, 0.486], [0.927, 2.061, 6.286], [7.021, 7.031, 4.782], [1.202, 5.37, 3.984], [8.207, 0.662, 2.077], [4.094, 1.218, 8.407], [8.147, 3.248, 4.484], [1.812, 8.572, 5.526], [2.915, 2.835, 1.493], [7.283, 4.5, 4.242], [2.6, 4.226, 2.092]]}}, "run_times": ["melt and quenches on learned NEPs in LAMMPS, and an anneal on PET-MAD-S 1.6, 6 runs (100 atoms): 3,444 to 10,691 s each on 4 vCPUs (AMD EPYC, Intel Xeon).", "r²SCAN+rVV10 relaxation in VASP, 6 runs (100 atoms): 291 to 800 s each on 16 vCPUs (AMD EPYC, Intel Xeon).", "r²SCAN response to a field in VASP, 3 runs (100 atoms): 370 to 783 s each on 16 vCPUs (AMD EPYC, Intel Xeon).", "r²SCAN+rVV10 force constants in VASP, with no result, 2 runs: 164 to 336 s each on 16 vCPUs (AMD EPYC, Intel Xeon).", "r²SCAN+rVV10 elastic constants in VASP, 5 runs (100 atoms): 418 to 1,608 s each on 16 vCPUs (AMD EPYC, Intel Xeon).", "HSE06 levels in VASP, 4 runs (100 atoms): 47 to 64 s each on 16 vCPUs (AMD EPYC, Intel Xeon).", "r²SCAN optical spectrum in VASP, 4 runs (100 atoms): 152 to 222 s each on 16 vCPUs (AMD EPYC, Intel Xeon).", "r²SCAN+rVV10 elastic constants in VASP, with no result: 300 s on 16 vCPUs (AMD EPYC).", "r²SCAN response to a field in VASP, with no result: 2,059 s on 16 vCPUs (AMD EPYC).", "r²SCAN+rVV10 force constants in VASP (100 atoms): 534 s on 16 vCPUs (AMD EPYC)."]}